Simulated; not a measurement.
{"formula": "Fe5Ga2Si", "space_group": "I4/mmm", "property": "band gap", "method": {"name": "HSE06, without phonons or spin–orbit coupling", "program": "dft", "known_error": "In our tests HSE06 closed several narrow gaps, of up to 0.3 eV, and an optical one of 0.75 eV. A zero can also be false where the real crystal has a lower symmetry."}, "notes": ["The remaining notes are on the crystal's structure and ground state.", "r²SCAN puts the magnetic metals Cr, Fe and Co too low in energy beside many of their compounds, so one that has been made can seem unstable, most of all where that element is among its competing phases.", "r²SCAN can give a metal moments that are too large, or that the real one lacks, and can choose the wrong order."], "caution": "The crystal's structure or ground state is in some doubt; see the notes after the results.", "structure": {"cell": {"a": 3.634, "c": 14.821}, "sites": [["Fe", "2a", 0, 0, 0], ["Fe", "8g", 0, 0.5, 0.1213], ["Ga", "4e", 0, 0, 0.2464], ["Si", "2b", 0, 0, 0.5]], "relaxed_in": "r²SCAN", "starting_structure": "a calculated one from the Alexandria database"}, "values": {"band_gap_eV": 0.0}, "ground_state": {"method": "r²SCAN", "program": "dft", "energy_above_hull_meV_per_atom": 46, "band_gap_eV": 0.0, "magnetic_order": "antiferromagnetic"}, "notes_on_the_results": {"notes": ["The remaining notes are on the crystal's structure and ground state.", "The crystal's relaxation moved far from the starting structure."]}, "run_times": {"this_property": ["HSE06 single point with band energies (16 atoms, 98 k-points, bands at 5 k-points, spin-polarised): 9.4 min on 16 vCPUs (AMD EPYC).", "HSE06 single point (16 atoms, 98 k-points, spin-polarised): 11 min on 16 vCPUs (AMD EPYC).", "Together these used 5.4 vCPU-hours."]}}